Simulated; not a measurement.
{"formula": "C24H21F2NO3", "space_group": "P1", "property": "band gap under pressure", "method": {"name": "r²SCAN+rVV10, from cells of slightly less and more volume with the shape and atoms relaxed, at 0 K", "program": "dft", "known_error": "In our tests of r²SCAN on nine mostly stiff crystals without moments, the gap's dE/d ln V was on average 1.0 eV from the measured one and its dE/dP 7 meV per GPa, though a soft crystal's error per GPa can be many times that."}, "notes": ["Its molecules, chains or layers are only weakly bound to one another, so the modulus, and any slope per GPa, is rough.", "The remaining notes are on the crystal's structure and ground state.", "In a crystal of molecules, the gap in r²SCAN+rVV10 was typically 35 to 45% narrower than by G₀W₀ in our tests."], "caution": "Some of these results are doubtful; see the notes after them.", "structure": {"cell": {"a": 5.932, "b": 7.43, "c": 11.054, "alpha": 72.11, "beta": 88.83, "gamma": 87.02}, "sites": [["C", "1a", 0, 0, 0], ["C", "1a", 0.0102, 0.6118, 0.2632], ["C", "1a", 0.0716, 0.6303, 0.4749], ["C", "1a", 0.1461, 0.5779, 0.3694], ["C", "1a", 0.1777, 0.77, 0.8589], ["C", "1a", 0.2022, 0.3619, 0.66], ["C", "1a", 0.2121, 0.9083, 0.0293], ["C", "1a", 0.2165, 0.5727, 0.5915], ["C", "1a", 0.2481, 0.1284, 0.3119], ["C", "1a", 0.2639, 0.4273, 0.8643], ["C", "1a", 0.2725, 0.6406, 0.7868], ["C", "1a", 0.3, 0.7956, 0.9584], ["C", "1a", 0.3138, 0.0677, 0.4384], ["C", "1a", 0.3446, 0.308, 0.779], ["C", "1a", 0.3868, 0.2417, 0.2179], ["C", "1a", 0.4108, 0.3739, 0.9815], ["C", "1a", 0.5201, 0.1205, 0.4689], ["C", "1a", 0.5941, 0.2929, 0.252], ["C", "1a", 0.6608, 0.2319, 0.3787], ["C", "1a", 0.7219, 0.7574, 0.3661], ["C", "1a", 0.8004, 0.7012, 0.2644], ["C", "1a", 0.8591, 0.7204, 0.4725], ["C", "1a", 0.8778, 0.9784, 0.8997], ["C", "1a", 0.9659, 0.863, 0.8306], ["H", "1a", 0.0658, 0.5725, 0.1805], ["H", "1a", 0.025, 0.3316, 0.6838], ["H", "1a", 0.087, 0.4013, 0.8913], ["H", "1a", 0.0878, 0.0875, 0.2855], ["H", "1a", 0.1384, 0.271, 0.0863], ["H", "1a", 0.2087, -0.0206, 0.5122], ["H", "1a", 0.2587, 0.2818, 0.5965], ["H", "1a", 0.312, 0.5085, 0.3702], ["H", "1a", 0.3071, 0.9248, 0.1075], ["H", "1a", 0.335, 0.1576, 0.83], ["H", "1a", 0.394, 0.6024, 0.5641], ["H", "1a", 0.4508, 0.6699, 0.762], ["H", "1a", 0.4673, 0.7286, 0.9806], ["H", "1a", 0.5218, 0.3358, 0.7536], ["H", "1a", 0.5567, 0.8282, 0.3613], ["H", "1a", 0.7001, 0.3826, 0.1804], ["H", "1a", 0.7127, 0.0493, 0.877], ["H", "1a", 0.8198, 0.272, 0.4069], ["H", "1a", 0.7898, 0.193, 0.0335], ["H", "1a", 0.801, 0.7619, 0.554], ["H", "1a", 0.8688, 0.8459, 0.7534], ["O", "1a", 0.1439, 0.6791, 0.6738], ["O", "1a", 0.6182, 0.3869, 0.9723], ["O", "1a", 0.9189, 0.1072, 0.0732], ["N", "1a", 0.3001, 0.3073, 0.0935], ["F", "1a", 0.5867, 0.0603, 0.592], ["F", "1a", 0.6656, 0.7344, 0.1621]], "relaxed_in": "r²SCAN+rVV10", "starting_structure": "a measured one from the Crystallography Open Database"}, "values": {"gap_slope_with_pressure_meV_per_GPa": -58.5, "gap_slope_with_log_volume_eV": 0.69, "least_direct_gap_slope_with_log_volume_eV": 0.69, "hydrostatic_bulk_modulus_GPa": 11.9}, "ground_state": {"method": "r²SCAN+rVV10", "program": "dft", "energy_above_hull_meV_per_atom": 212, "band_gap_eV": 3.7, "magnetic_order": "none"}, "notes_on_the_results": {"notes": ["With 2% less and more volume (steps of 0.02 in ln V), and the shape and atoms relaxed, the pressure changes by +0.26 and −0.21 GPa, which is a bulk modulus of 11.9 GPa. Each 1% of volume changes a by 0.67%, b by 0.15% and c by 0.17%, and the angles too.", "The r²SCAN+rVV10 gap changes by −14 meV when squeezed and by +14 meV when stretched, so dE/d ln V is 0.69 eV and dE/dP is −58.5 meV per GPa.", "The gap stays direct, so the least direct gap has nearly the same slope.", "A slope of under 1 eV in the volume is within the method's error, so even its sign is unsure.", "The remaining notes are on the crystal's structure and ground state.", "Its volume ends 7% smaller than in the measured structure from which it began. The calculation leaves out thermal and zero-point expansion."]}, "run_times": {"this_property": ["r²SCAN+rVV10 relaxation in a fixed cell, 11 runs (51 atoms, 96 k-points): from 57 s (1 step) to 4.4 min (10 steps) on 16 vCPUs (Intel Xeon), summing to 31 min.", "r²SCAN+rVV10 single point with band energies, 3 runs (51 atoms, 24 k-points, bands at 40 k-points): 17 to 34 s each on 16 vCPUs, summing to 74 s.", "Together these used 8.7 vCPU-hours."]}}